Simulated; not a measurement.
{"formula": "HfTiGe", "space_group": "I4/mmm", "property": "a calculation that gave no result", "of": {"calculation": "magnetocrystalline anisotropy", "settings": {"functional": "r2SCAN", "self-consistent": false}}, "method": {"name": "magnetocrystalline anisotropy, for the crystal as relaxed in r²SCAN", "program": "dft"}, "notes": ["The remaining notes are on the crystal's structure and ground state.", "r²SCAN can give a metal moments that are too large, or that the real one lacks, and can choose the wrong order."], "structure": {"cell": {"a": 3.805, "c": 14.711}, "sites": [["Hf", "4e", 0, 0, 0.1787], ["Ti", "4c", 0, 0.5, 0], ["Ge", "4e", 0, 0, 0.3679]], "relaxed_in": "r²SCAN", "starting_structure": "a calculated one from the Alexandria database"}, "ground_state": {"method": "r²SCAN", "program": "dft", "energy_above_hull_meV_per_atom": 7, "magnetic_order": "antiferromagnetic"}, "notes_on_the_results": {"notes": ["The anisotropy is not settled, since the spins' response to spin–orbit coupling could not be solved.", "The remaining notes are on the crystal's structure and ground state.", "The crystal lies 7 meV per atom above another structure of this formula, one from OQMD in space group P-62m."]}, "run_times": {"this_calculation": ["r²SCAN single point with force-theorem magnetic anisotropy, stopped by an error (12 atoms, 200 k-points, spin-polarised): 41 s on 16 vCPUs (AMD EPYC)."]}}